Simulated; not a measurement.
{"formula": "C5H11KO8S", "space_group": "P2_1", "property": "band gap under pressure", "method": {"name": "r²SCAN+rVV10, from cells of slightly less and more volume with the shape and atoms relaxed, at 0 K", "program": "dft", "known_error": "In our tests of r²SCAN on nine mostly stiff crystals without moments, the gap's dE/d ln V was on average 1.0 eV from the measured one and its dE/dP 7 meV per GPa, though a soft crystal's error per GPa can be many times that."}, "notes": ["The remaining notes are on the crystal's structure and ground state.", "The gap in r²SCAN+rVV10 is typically 20 to 30% too narrow, by our tests."], "caution": "Some of these results are doubtful; see the notes after them.", "structure": {"cell": {"a": 5.302, "b": 8.932, "c": 9.626, "beta": 103.32}, "sites": [["K", "2a", -0.0019, 0.0003, 0.4351], ["H", "2a", 0.0635, 0.2718, 0.076], ["H", "2a", 0.0378, 0.5468, 0.9057], ["H", "2a", 0.107, 0.2365, 0.7534], ["H", "2a", 0.1267, 0.9679, 0.8098], ["H", "2a", 0.1631, 0.2723, 0.3131], ["H", "2a", 0.2111, 0.6175, 0.1597], ["H", "2a", 0.4133, 0.0225, 0.1283], ["H", "2a", 0.4477, 0.9327, 0.6758], ["H", "2a", 0.4255, 0.4021, 0.1401], ["H", "2a", 0.4558, 0.6852, 0.6397], ["H", "2a", 0.5116, 0.7899, 0.063], ["C", "2a", 0.1387, 0.7588, 0.9168], ["C", "2a", 0.173, 0.8515, 0.7889], ["C", "2a", 0.2194, 0.7385, 0.1799], ["C", "2a", 0.308, 0.817, 0.0581], ["C", "2a", 0.4451, 0.8562, 0.7641], ["O", "2a", 0.0007, 0.7991, 0.6618], ["O", "2a", 0.0193, 0.2992, 0.8117], ["O", "2a", 0.1903, 0.6052, 0.8985], ["O", "2a", 0.2698, 0.9742, 0.0622], ["O", "2a", 0.305, 0.6893, 0.451], ["O", "2a", 0.3166, 0.1796, 0.6529], ["O", "2a", 0.4522, 0.2145, 0.264], ["O", "2a", 0.4829, 0.9198, 0.378], ["S", "2a", 0.4429, 0.7594, 0.3524]], "relaxed_in": "r²SCAN+rVV10", "starting_structure": "a measured one from the Crystallography Open Database"}, "values": {"gap_slope_with_pressure_meV_per_GPa": null, "gap_slope_with_log_volume_eV": null, "least_direct_gap_slope_with_log_volume_eV": -4.09, "hydrostatic_bulk_modulus_GPa": 25.9}, "ground_state": {"method": "r²SCAN+rVV10", "program": "dft", "energy_above_hull_meV_per_atom": 177, "band_gap_eV": 5.9, "magnetic_order": "none"}, "notes_on_the_results": {"notes": ["With 2% less and more volume (steps of 0.02 in ln V), and the shape and atoms relaxed, the pressure changes by +0.57 and −0.47 GPa, which is a bulk modulus of 25.9 GPa. Each 1% of volume changes a by 0.29%, b by 0.35% and c by 0.30%, and the angles too.", "The r²SCAN+rVV10 gap changes by +75 meV when squeezed and by −85 meV when stretched. Those make no single slope. The squeezed side alone gives a dE/d ln V of −3.75 eV and the stretched side −4.25, and neither counts as a result.", "The least direct gap changes by +78 meV when squeezed and by −86 meV when stretched, so its dE/d ln V is −4.09 eV and its dE/dP is 157.8 meV per GPa."]}, "run_times": {"this_property": ["r²SCAN+rVV10 relaxation in a fixed cell, 9 runs (52 atoms, 90 k-points): from 53 s (4 steps) to 2.2 min (11 steps) on 16 vCPUs, summing to 13 min.", "r²SCAN+rVV10 single point with band energies, 3 runs (52 atoms, 24 k-points, bands at 57 k-points): 19 to 26 s each on 16 vCPUs (AMD EPYC), summing to 70 s.", "Together these used 3.7 vCPU-hours."]}}